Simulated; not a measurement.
{"subject": "Diffusion of one W adatom at an A step (with a square microfacet) of Zr(0001)", "series": ["Adatoms at an A step (with a square microfacet) of Zr(0001), in which the adatom changes", "W adatoms at an A step (with a square microfacet) of metals' close-packed faces, in which the substrate's metal changes"], "substrate": "The cell has Zr₁₀₈ and one adatom, in 9.55 × 22.64 Å at 90°, and is 26.0 Å high. It was cut from the hcp crystal (a = 3.185 Å in PBEsol, and r²SCAN+rVV10's c/a of 1.589), with close-packed rows along x, and its lowest 54 atoms are held. The slab is the vicinal (1 0 -1 8) face, whose straight steps have no kinks and lie only four or five rows apart. The clean slab was relaxed in each semilocal method, also from one random shake, which found nothing lower by over 0.02 eV. No other reconstruction was tried, whatever the real face does.", "method": {"PBEsol": "Plane-wave PAW in the DFT code, with a cutoff of 420 eV (the middle of a smooth one), 3 × 2 k-points shifted off Γ, Gaussian smearing of 0.15 eV extrapolated to zero, and a dipole correction. Spin is collinear, with a free moment. Each site and saddle is converged to 0.03 eV/Å on DFT's own forces, and each saddle's DFT curvature along its path is negative or nearly zero, unless a doubt says otherwise. Forces had an SCF tolerance of 1e-6 eV an atom, which is looser than the default. Each energy had the default, and the program's search for lower electronic states. In a magnetic slab that search keeps the order of the slab's moments.", "r²SCAN+rVV10": "Converged in the same way at its own lattice constant (+1.5%), with a cutoff of 450 eV. PBEsol's points didn't give its barriers, so it had a search of its own, from those paths.", "RPBE": "Converged in the same way at its own lattice constant (+2.4%), with a cutoff of 420 eV. PBEsol's points didn't give its barriers, so it had a search of its own, from those paths.", "search": "The learned potential PET-MAD-S v1.6.0 and then PET-OMAD-S v1.0.0, corrected to this case's 98 PBEsol points, proposed the structures. From 21 unlike places it found 12 sites and traced 21 paths between sites. Exchange with the surface's atoms isn't covered. Every energy here is DFT's, but which sites a saddle joins, and the stability of each point in other directions, rest on that corrected potential.", "left_out": "The energies have no zero-point or thermal part, and no spin–orbit coupling. The cell is neutral, and the surface has no defects but those named."}, "known_errors": ["Against 5 measured barriers along steps, r²SCAN+rVV10's median error is 35% (0.27 eV), and against 10 measured Ehrlich–Schwoebel barriers it is 0.15 eV (120% of their mean size), with 0.68 eV the worst. PBEsol's are 39% and 136%, and RPBE's 30% and 98%. Always guessing the median measured value would err by 18% and 0.05 eV (44%), so both miss our marks. It was noticed afterwards that one measured descent probably counts from a trap at the step's brink. Counted so, r²SCAN+rVV10's median error falls to 0.10 eV (85%), which still misses. Real steps have kinks, at which descent can be easier. On flat faces, mostly of metals, r²SCAN+rVV10's barriers have a median error of 26% against 87 measurements, which misses our mark of 20%.", "Against 26 measured adsorption energies of metal atoms, nearly all on metals, r²SCAN+rVV10's median error is 26% (0.53 eV; always guessing the measured median gives 15%), and it binds too strongly in 21. That misses our mark of 10%.", "A harder search from other starts, begun on another potential, was made for 7 random cases of this sort (1 slower one had not ended, and may do worse). It changed none of 27 barriers by over 0.03 eV, and 1 more had a value in only one of the searches. Rearranged structures are only met by chance, and it met one over 0.1 eV below the usual search's lowest in none of those cases.", "In 4 random cases at steps, one more layer with a finer k-mesh and more vacuum changed barriers by a mean of 0.02 eV (4% of their mean size) and at most 0.05 eV, and adsorption energies by a mean of 0.01 eV (1% or less of their mean size) and at most 0.01 eV. It changed one case's Ehrlich–Schwoebel barriers by more, from +0.09 to -0.06 eV by a hop, and from -0.07 to -0.16 by exchange. Wider terraces weren't tried. "], "meanings": "An adsorption energy is from the clean slab and the free atom, and is negative where the atom binds. The terrace's hop runs along the step, between the first and second rows behind the edge's own. A barrier for descending counts from the lowest site at the brink, or from the terrace's if the brink has none. An Ehrlich–Schwoebel barrier is the descent's saddle less that of the terrace's hop. In an exchange the adatom takes the place of an atom of the edge, and pushes it out to the step's foot. Exchange on the terrace and along the foot isn't covered, though on some (100) faces it is the terrace's easier move.", "doubts": ["Some of these results are doubtful; see the notes after them."], "energies_eV": {"barrier for hopping along the step's foot": {"PBEsol": 0.822, "r²SCAN+rVV10": 0.994, "RPBE": 0.884}, "barrier for descending by exchange": {"RPBE": 0.0}, "energy at the step's foot, from the terrace": {"PBEsol": -1.285, "r²SCAN+rVV10": -1.566, "RPBE": -1.381}, "adsorption energy at the step's foot": {"PBEsol": -7.781, "r²SCAN+rVV10": -6.764, "RPBE": -6.394}, "adsorption energy in the rearranged structure": {"PBEsol": -8.007}}, "not_found": ["The barrier for hopping on the terrace isn't given in PBEsol, as PBEsol's lowest route runs below the site from which it starts, by 0.55 eV on the corrected potential, so the atom may be trapped on the way. That route's top lies 0.40 eV above the site.", "The barrier for hopping on the terrace isn't given in r²SCAN+rVV10, as r²SCAN+rVV10's lowest route runs below the site from which it starts, by 1.02 eV on the corrected potential, so the atom may be trapped on the way. That route's top lies 0.26 eV above the site.", "The barrier for hopping on the terrace isn't given in RPBE, as RPBE's lowest route runs below the site from which it starts, by 0.52 eV on the corrected potential, so the atom may be trapped on the way. That route's top lies 0.26 eV above the site.", "Nor is any Ehrlich–Schwoebel barrier given in PBEsol, r²SCAN+rVV10 and RPBE, as those count from the terrace's saddle.", "PBEsol has no barrier for descending by a hop, as the paths that were tried lead down into a rearranged structure.", "r²SCAN+rVV10 has no barrier for descending by a hop, as the paths that were tried lead down into a rearranged structure."], "agreement_between_methods": ["The barrier for hopping along the step's foot spans 0.172 eV among these 3 methods, or 19% of their mean size.", "The adsorption energy at the step's foot spans 1.387 eV among these 3 methods, or 20% of their mean size.", "They agree on the sign of each energy that more than one of them gives."], "sites_and_saddles_in_PBEsol": {"terrace site": {"nearest_neighbours_A": "1 Zr at 2.52, 1 Zr at 2.59, 1 Zr at 2.67, 1 Zr at 2.86, 2 Zr at 2.93", "distance_beyond_the_edge's_row_A": -3.3, "height_over_the_edge's_row_A": 1.08, "most_displaced_atom_of_the_slab": "Zr, by 1.28 Å, with its neighbours 1 W at 2.59, 1 Zr at 2.70, 1 Zr at 2.78, 1 Zr at 2.99, 1 Zr at 3.00, 1 Zr at 3.03, 1 Zr at 3.09, 1 Zr at 3.20 Å", "adatom's_Hirshfeld_moment_muB": 0.0, "change_in_the_work_function_eV": -0.05, "atoms_around_the_adatom_A": "W 0.00 0.00 0.00; Zr -2.42 0.62 -0.35; Zr 1.90 1.58 -0.78; Zr -1.02 -2.01 -1.42; Zr 2.03 -1.45 -1.40; Zr -0.33 0.59 -2.85; Zr -0.55 2.85 -0.44"}, "saddle on the terrace, whose barrier isn't given": {"energy_over_the_terrace_site_eV": 0.399, "nearest_neighbours_A": "1 Zr at 2.42, 1 Zr at 2.48, 1 Zr at 2.69, 1 Zr at 2.76", "distance_beyond_the_edge's_row_A": -3.0, "height_over_the_edge's_row_A": 1.25, "most_displaced_atom_of_the_slab": "Zr, by 0.82 Å", "adatom's_Hirshfeld_moment_muB": 0.0, "change_in_the_work_function_eV": -0.03, "adatom's_rough_share_of_the_motion_along_the_path": 0.23, "atoms_around_the_adatom_A": "W 0.00 0.00 0.00; Zr -2.26 0.50 -0.71; Zr 2.09 0.92 -0.97; Zr -0.42 -2.15 -1.55; Zr -0.20 2.68 -0.61; Zr -0.09 0.38 -3.09; Zr 2.83 -2.04 -1.67"}, "site at the step's foot": {"energy_over_the_terrace_site_eV": -1.285, "nearest_neighbours_A": "2 Zr at 2.58, 2 Zr at 2.61", "distance_beyond_the_edge's_row_A": 2.17, "height_over_the_edge's_row_A": -0.49, "most_displaced_atom_of_the_slab": "Zr, by 0.22 Å", "adatom's_Hirshfeld_moment_muB": 0.0, "change_in_the_work_function_eV": 0.04, "atoms_around_the_adatom_A": "W 0.00 0.00 0.00; Zr 1.66 0.37 -1.93; Zr -1.66 0.37 -1.93; Zr -1.60 -2.06 0.13; Zr 1.60 -2.06 0.13; Zr 0.00 2.92 -1.21; Zr 0.00 -2.22 -2.39"}, "saddle along the step's foot": {"energy_over_the_terrace_site_eV": -0.463, "nearest_neighbours_A": "1 Zr at 2.51, 1 Zr at 2.68, 2 Zr at 2.72", "distance_beyond_the_edge's_row_A": 3.21, "height_over_the_edge's_row_A": -0.76, "most_displaced_atom_of_the_slab": "Zr, by 0.64 Å", "adatom's_Hirshfeld_moment_muB": 0.0, "change_in_the_work_function_eV": 0.0, "adatom's_rough_share_of_the_motion_along_the_path": 0.73, "atoms_around_the_adatom_A": "W 0.00 0.00 0.00; Zr 0.00 -0.79 -2.38; Zr 0.00 -2.68 -0.14; Zr 1.57 1.85 -1.22; Zr -1.57 1.85 -1.22; Zr 2.95 -0.90 -1.58; Zr -2.95 -0.90 -1.58"}, "rearranged structure": {"energy_over_the_terrace_site_eV": -1.51, "nearest_neighbours_A": "1 Zr at 2.65, 1 Zr at 2.67, 1 Zr at 2.68, 2 Zr at 2.73, 1 Zr at 2.75, 1 Zr at 3.09", "distance_beyond_the_edge's_row_A": -0.44, "height_over_the_edge's_row_A": -0.4, "most_displaced_atom_of_the_slab": "Zr, by 2.36 Å, with its neighbours 1 W at 2.73, 1 Zr at 2.77, 1 Zr at 2.79, 1 Zr at 2.99 Å", "adatom's_Hirshfeld_moment_muB": 0.0, "change_in_the_work_function_eV": -0.08, "atoms_around_the_adatom_A": "W 0.00 0.00 0.00; Zr 1.76 0.25 -1.97; Zr -1.68 -2.08 -0.01; Zr -2.46 0.94 0.50; Zr 1.27 2.24 0.89; Zr -1.60 0.17 -2.21; Zr 1.74 -2.12 0.07; Zr -0.33 2.78 -1.31; Zr 0.08 -2.44 -2.46; Zr 3.47 0.56 0.56"}}, "clean_surface": {"work_function_eV": {"PBEsol": 3.89, "r²SCAN+rVV10": 3.81, "RPBE": 3.64}, "largest_Hirshfeld_moment_of_an_atom_muB": {"PBEsol": 0.0, "r²SCAN+rVV10": 1.02, "RPBE": 0.37}}, "free_atom": {"moment_muB": {"PBEsol": 6.0, "r²SCAN+rVV10": 6.0, "RPBE": 6.0}, "note": "Each is that method's lowest state, while the real atom has 4 unpaired electrons (by ASE's table)."}, "notes_on_the_results": {"doubts": ["The search in r²SCAN+rVV10 ended with a site or path that DFT hadn't converged and that might change a barrier.", "The search met a structure in which the atom has gone beneath the surface, or displaced or reacted with its atoms, and which is 0.23 eV lower in PBEsol and 0.24 eV lower in r²SCAN+rVV10. So any barriers are those of a metastable adatom, and the barrier to that structure, which wasn't calculated, may be lower.", "In PBEsol and r²SCAN+rVV10 a path between sites leads down into a rearranged structure, on the corrected potential. It wasn't counted as a hop, so the atom may well sink or react before it hops, and no rates are given.", "For the terrace site and saddle on the terrace, the program warned in RPBE that it couldn't confirm the electronic state as the lowest.", "The clean slab is magnetic in r²SCAN+rVV10 (up to 1.02 μB on an atom) and RPBE (up to 0.37 μB on an atom), but not in PBEsol. That magnetism may be an error of the functional, which its values then carry."]}, "run_times": ["r²SCAN+rVV10 relaxation of a bulk metal in the DFT code (2 atoms): 15 s on 8 vCPUs (AMD EPYC).", "r²SCAN+rVV10 relaxation of a clean slab (108 atoms): 445 s on one H100.", "PBEsol relaxation of a bulk metal in the DFT code (2 atoms): 10 s on 8 vCPUs (AMD EPYC).", "PBEsol relaxation of a clean slab, 2 runs (108 atoms): 20 to 35 s each on one H100.", "search for sites and paths on the learned potential PET-MAD-S v1.6.0 (109 atoms): 603 s on 8 vCPUs (Intel Xeon).", "PBEsol single points that steer the search in the DFT code, 19 runs (109 atoms): 19 to 29 s each on one H100.", "search for sites and paths on the learned potential PET-OMAD-S v1.0.0, corrected to the DFT points so far, 11 runs (109 atoms): 240 to 2,313 s each on 8 vCPUs (AMD EPYC, Intel Xeon).", "PBEsol points that settle a minimum, and its search for lower states, in the DFT code, 6 runs (109 atoms): 54 to 96 s each on one H100.", "PBEsol points that settle a saddle, and its search for lower states, in the DFT code, 8 runs (109 atoms): 62 to 116 s each on one H100.", "search for sites and paths on the learned potential PET-OMAD-S v1.0.0, corrected to the DFT points so far, 7 runs (109 atoms): 326 to 1,466 s each on 16 vCPUs (AMD EPYC).", "PBEsol single point of a clean slab, with the search for lower states, in the DFT code (108 atoms): 33 s on one H100.", "PBEsol states of a free atom in the DFT code (1 atoms): 13 s on 8 vCPUs (AMD EPYC).", "PBEsol single points for the adatom's vibrations in the DFT code, 2 runs (109 atoms): 27 to 30 s each on one H100.", "r²SCAN+rVV10 single point of a clean slab, with the search for lower states, in the DFT code (108 atoms): 83 s on one H100.", "r²SCAN+rVV10 states of a free atom in the DFT code (1 atoms): 31 s on 8 vCPUs (AMD EPYC).", "r²SCAN+rVV10 points that settle a minimum, and its search for lower states, in the DFT code, 8 runs (109 atoms): 115 to 423 s each on one H100.", "r²SCAN+rVV10 points that settle a saddle, and its search for lower states, in the DFT code, 8 runs (109 atoms): 138 to 885 s each on one H100.", "r²SCAN+rVV10 single points that steer the search in the DFT code, 7 runs (109 atoms): 48 to 114 s each on one H100.", "RPBE relaxation of a bulk metal in the DFT code (2 atoms): 9 s on 8 vCPUs (AMD EPYC).", "RPBE relaxation of a clean slab, 2 runs (108 atoms): 68 to 99 s each on one H100.", "RPBE single point of a clean slab, with the search for lower states, in the DFT code (108 atoms): 57 s on one H100.", "RPBE states of a free atom in the DFT code (1 atoms): 13 s on 8 vCPUs (AMD EPYC).", "RPBE points that settle a minimum, and its search for lower states, in the DFT code, 6 runs (109 atoms): 91 to 260 s each on one H100.", "RPBE points that settle a saddle, and its search for lower states, in the DFT code, 11 runs (109 atoms): 108 to 333 s each on one H100.", "RPBE single points that steer the search in the DFT code, 12 runs (109 atoms): 47 to 123 s each on one H100."]}